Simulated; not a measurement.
{"formula": "CuC3NH4I", "space_group": "P-1", "property": "spin–orbit splittings at the band edges", "method": {"name": "r²SCAN with spin–orbit coupling", "program": "dft", "known_error": "In our tests on 11 semiconductors with no atom heavier than tellurium, r²SCAN's split-off energies were typically 5% under the measured ones (in Carrier and Wei, arXiv:cond-mat/0403409), while its gaps are usually too narrow, and its spin splittings have had only one test against measurement (Sakano et al., arXiv:1205.3005)."}, "notes": ["The bands, and so the gap, were made self-consistent with spin–orbit coupling, with no atom moved.", "The crystal has an inversion, which with time reversal keeps every level twofold, so no band's spins are split.", "Coordinates of k are in the reciprocal axes of the conventional cell.", "The remaining notes are on the crystal's structure and ground state.", "Another structure of this formula may hold other molecules, as an isomer does, and then isn't a form of the same compound.", "r²SCAN binds monovalent Cu in halides too weakly against divalent Cu and the metal, by 0.3 to 0.5 eV for each Cu atom in our tests against measurement. So it makes the real CuCl, CuBr and CuI unstable, and halides with less Cu too stable.", "r²SCAN+rVV10 puts Cu's and Ag's filled d levels too high, so such a compound's gap is typically 0.6 to 1.1 eV too narrow, and can close."], "caution": "The crystal's structure or ground state is in some doubt; see the notes after the results.", "structure": {"cell": {"a": 4.203, "b": 7.983, "c": 8.173, "alpha": 111.43, "beta": 102.87, "gamma": 93.07}, "sites": [["N", "2i", 0.1155, 0.1502, 0.1651], ["H", "2i", 0.1502, -0.0078, 0.7299], ["H", "2i", 0.2704, 0.4176, 0.032], ["H", "2i", 0.3819, 0.6454, 0.8532], ["H", "2i", 0.5076, 0.2731, 0.9037], ["Cu", "2i", 0.2769, 0.3588, 0.4039], ["C", "2i", 0.0817, 0.9958, 0.8513], ["C", "2i", 0.1998, 0.1461, 0.0137], ["C", "2i", 0.413, 0.3056, 0.0239], ["I", "2i", 0.1717, 0.6833, 0.407]], "relaxed_in": "r²SCAN+rVV10", "starting_structure": "a measured one from the Crystallography Open Database"}, "values": {"r²SCAN_gap_without_the_coupling_eV": 1.12, "r²SCAN_gap_with_the_coupling_eV": 1.06, "valence_top_at": "zone-boundary point k = (0, 0, 0.5)", "conduction_bottom_at": "near k = (0.49, 0.2, −0.44)", "valence_spin_splitting_meV": 0, "valence_spin_splitting_coefficient_α_eV_Å": 0, "conduction_spin_splitting_meV": 0, "conduction_spin_splitting_coefficient_α_eV_Å": 0}, "ground_state": {"method": "r²SCAN+rVV10", "program": "dft", "energy_above_hull_meV_per_atom": 189, "magnetic_order": "none"}, "notes_on_the_results": {"notes": ["Without the coupling, neither edge is a threefold level that lies clear of the other bands, so no split-off energy is given.", "The remaining notes are on the crystal's structure and ground state.", "Its volume ends 6% smaller than in the measured structure from which it began. The calculation leaves out thermal and zero-point expansion.", "Another structure of this formula, a measured one (COD 7217320) in space group Pcca, lies 5 meV per atom below the crystal."]}, "run_times": {"this_property": ["r²SCAN single point (20 atoms, 48 k-points): 8 s on 4 vCPUs (AMD EPYC).", "r²SCAN single point (20 atoms, 168 k-points): 7 s on 16 vCPUs (AMD EPYC).", "r²SCAN single point with band energies, 3 runs (20 atoms, 48 k-points): from 4 s (bands at 30 k-points) to 8 s (bands at 77 k-points) on 16 vCPUs (AMD EPYC), summing to 20 s.", "r²SCAN+SOC single point with band energies (20 atoms, 48 k-points, with a search for the band edges): 8.2 min on 16 vCPUs (Intel Xeon).", "Together these used 2.3 vCPU-hours."]}}